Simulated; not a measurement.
{"material": "amorphous SiO₂/largely crystalline HfO₂ with an oxide layer of U, at 10.9×10¹⁴ cations/cm²", "family": "thinner and thicker dipole layers between amorphous silica and largely crystalline hafnia", "design": {"dopant": "U", "codopant": null, "share": 50, "cations": 12}, "added_cations_1e14_per_cm2": {"U": 10.88}, "method": "Learned potentials made this structure. NEP89 quenched the two films, and PET-MAD relaxed them, and then, with every mass set to 25 u, melted the middle of the stack at 5000 K, held it at 3200 K for 4.5 ps, cooled it to 1400 K in 9 ps and then to 100 K, and relaxed it. r²SCAN at 500 eV (PAW, Γ point, dipole correction) then relaxed it for up to 12 steps, towards 0.12 eV/Å. Atoms tagged 0 stayed where the potentials put them, and those tagged 2 moved as one body. The undoped stacks' and crystalline oxides' values were calculated beforehand in the DFT code, with the same PAW files. A threshold shift is the vacuum step of a blank, which is the same stack with a layer of HfO₂, less this stack's. The blank's layer has as many cations as this one. What HSE06 adds to the blank is taken from a blank with eight. No cell was tested for whether bonds still join the silica to the hafnia.", "check_against_measurements": "At this dose the method failed its check. With La, Al and Y, mean shifts from the blank were 0.37 V off, where predicting no shift gives 0.29, though the three came out in the measured order. From the stack with no layer, which wasn't the check's zero, they were 0.20 V off. The measured values were interpolated or scaled from other doses, and the other elements and quantities are unchecked at this one. No measured shift was compared for U.", "limits": "There is no silicon channel, gate metal or fixed charge, and the layer was put at the interface by hand. The potentials have no explicit long-range electrostatics. PET-MAD's energies favour large dipoles more than r²SCAN's do, so it probably exaggerates differences between layers. The slab's free faces can set its gap. The melt's height is fixed by an assumed volume for each oxide, which the added thickness mostly repeats.", "note": "This is one small glass. Its step scatters from glass to glass by 0.6 to 1.2 V, depending on the layer, so only the mean of many is a prediction. A state's shares are as the DFT code divides it among the atoms, and another division would give other shares.", "zero_of_the_shifts": "The blank only adds HfO₂ to HfO₂, which should shift nothing, yet its vacuum step lies 0.41 ± 0.05 V from that of the stack with no layer, for an unknown cause. So the zero of these shifts is unsure by about that much, and those from the blank were mostly more negative than the measured ones. This layer's mean shift is negative from the blank and positive from the stack with no layer, so the calculation doesn't show which way it moves a threshold.", "threshold_shift_of_all_cells_V": {"mean": -0.301, "standard_error": 0.068, "cells": 117, "mean_from_the_stack_with_no_layer": 0.096}, "r2SCAN": {"vacuum_step_hafnia_less_silica_eV": -1.231, "slab_gap_eV": 1.204, "highest_filled_state_shares": {"Si": 0.0, "O": 0.95, "Hf": 0.05, "U": 0.0}, "lowest_empty_state_shares": {"Si": 0.0, "O": 0.09, "Hf": 0.0, "U": 0.91}, "threshold_shift_V": -0.433, "largest_force_left_eV_per_angstrom": 1.094, "dopants": {"U": {"effective_coordination_number": 4.21, "oxygen_bond_angstrom": 1.997, "share_of_its_oxygens_on_Si": 0.19, "share_of_its_oxygens_on_Hf": 0.34}}, "Si_O_Si_bridges": 44, "oxygens_on_one_Si": 9, "O_O_bonds": 0}, "structure_from_the_learned_potentials": {"cell_angstrom": [10.5, 10.5, 33.0], "elements": "Si O O Si O O O O O O O O O O Si O O O O Si O Si O Si O O O Si O O Si O Si Si O O O O O Si O O Si Si Si Si Si O O O O O O Si Si O O O Si Si Si Si O O O O O O Si Si O O O O O Hf O O Hf Hf O O O Hf Hf O Hf O Hf O O Hf O O O O O O O O O O Hf Hf O Hf O Hf Hf Hf O O Hf O O O O O O O O Hf O O O O O O Hf O O Hf O Hf Hf O Hf O Hf Hf Hf O O O O O U O O O O U O U O O O O U O U O O U O O U U U O U O O O O O O O O O U O O O O O O U O O O O", "tags": "011000001100101101111111010100100110011011101011111001101100001100000110122221121212221222111222221221211121111121112211121121211222111122212122111111111111111111111111111111111111111111111111", "positions_angstrom": [[5.218, 5.362, 8.18], [0.627, 5.301, 12.028], [8.359, 3.712, 9.666], [4.324, 3.213, 6.291], [1.137, 1.319, 6.107], [6.629, 0.207, 6.309], [0.399, 10.289, 8.261], [4.559, 6.758, 7.621], [0.466, 4.416, 9.626], [3.279, 2.001, 12.481], [2.836, 3.386, 5.649], [2.194, 7.564, 6.837], [0.827, 8.574, 10.294], [7.838, 1.337, 8.426], [0.944, 2.914, 9.331], [9.194, 6.104, 10.352], [4.456, 1.588, 6.42], [8.928, 9.357, 9.724], [5.786, 5.823, 12.361], [1.067, 8.973, 11.915], [5.328, 5.488, 9.77], [4.214, 10.037, 9.584], [4.995, 3.43, 13.992], [4.806, 2.495, 12.667], [0.028, 6.51, 5.688], [9.965, 9.749, 12.103], [10.154, 7.907, 7.842], [9.626, 5.882, 11.919], [5.563, 3.87, 5.415], [4.366, 4.037, 7.713], [1.531, 5.669, 15.324], [4.326, 9.26, 6.468], [7.028, 4.199, 6.117], [9.453, 4.894, 9.3], [9.641, 7.247, 12.782], [3.38, 8.829, 8.833], [7.637, 2.713, 6.325], [4.974, 9.565, 10.953], [1.827, 7.343, 21.845], [1.472, 2.885, 6.385], [3.295, 5.369, 11.492], [7.395, 9.684, 11.908], [5.866, 10.08, 12.214], [0.607, 7.782, 6.518], [2.064, 5.99, 12.353], [0.201, 0.11, 6.64], [8.73, 10.141, 11.128], [5.181, 3.467, 11.41], [1.97, 10.329, 11.877], [8.692, 3.375, 17.662], [8.906, 4.414, 22.061], [1.792, 2.91, 7.977], [9.182, 0.542, 6.328], [4.864, 5.05, 11.25], [8.673, 2.117, 9.53], [9.522, 5.233, 7.738], [6.467, 3.911, 16.141], [1.467, 2.307, 10.715], [10.381, 8.952, 9.074], [7.81, 1.194, 6.825], [5.103, 0.162, 6.861], [3.623, 8.076, 7.407], [10.141, 2.09, 8.897], [8.598, 1.259, 10.9], [5.194, 0.178, 8.469], [0.514, 9.245, 5.804], [6.644, 5.122, 7.412], [0.252, 3.848, 5.912], [9.777, 5.136, 6.151], [2.492, 1.217, 11.303], [0.688, 7.035, 15.452], [8.309, 4.967, 5.429], [1.808, 9.864, 21.916], [5.42, 8.462, 25.76], [5.421, 5.744, 25.576], [1.923, 6.998, 27.158], [1.922, 5.744, 25.576], [4.054, 0.549, 19.497], [8.888, 5.901, 23.451], [5.418, 1.742, 27.149], [4.504, 8.743, 17.257], [3.668, 0.45, 27.514], [3.67, 9.816, 23.8], [7.169, 9.58, 26.046], [0.17, 4.335, 26.064], [1.917, 3.218, 25.767], [5.427, 5.994, 23.447], [7.167, 2.89, 27.584], [8.917, 1.743, 27.152], [8.92, 3.221, 25.771], [0.699, 0.632, 19.277], [3.651, 3.295, 22.385], [8.51, 5.114, 15.176], [7.169, 8.144, 27.58], [1.913, 0.494, 25.563], [8.924, 5.749, 25.582], [8.917, 0.496, 25.563], [1.922, 8.465, 25.76], [3.652, 7.112, 23.593], [0.168, 2.889, 27.585], [5.418, 0.492, 25.562], [2.291, 5.47, 13.901], [3.67, 4.332, 26.056], [1.915, 0.72, 23.43], [0.187, 4.61, 23.927], [6.783, 3.934, 18.249], [3.672, 8.146, 27.579], [1.888, 6.024, 23.436], [7.018, 3.395, 22.055], [0.278, 3.347, 22.266], [10.236, 8.623, 20.053], [2.61, 10.484, 17.212], [5.421, 6.996, 27.159], [7.108, 4.592, 23.883], [0.941, 8.979, 13.703], [0.177, 1.888, 23.722], [7.167, 0.448, 27.519], [3.673, 5.701, 27.531], [7.145, 9.876, 23.931], [4.814, 4.734, 17.876], [3.321, 2.616, 16.285], [3.671, 9.581, 26.042], [9.36, 1.838, 21.579], [5.494, 7.34, 21.894], [7.171, 5.701, 27.536], [3.696, 4.593, 23.954], [8.921, 8.467, 25.768], [7.46, 3.127, 20.038], [8.983, 0.704, 23.416], [5.42, 3.217, 25.765], [0.178, 5.702, 27.539], [1.917, 1.742, 27.151], [8.232, 2.144, 14.942], [5.452, 0.745, 23.405], [7.156, 8.57, 22.26], [5.36, 4.616, 21.938], [0.172, 9.583, 26.044], [0.165, 0.448, 27.52], [8.923, 7.0, 27.164], [0.144, 8.563, 22.163], [7.17, 4.335, 26.061], [0.19, 9.835, 23.892], [3.668, 2.89, 27.58], [0.175, 8.146, 27.578], [7.197, 7.126, 23.726], [5.515, 9.27, 13.62], [9.452, 2.23, 19.453], [9.328, 8.441, 17.617], [2.764, 5.796, 16.376], [7.286, 1.87, 23.396], [0.488, 2.087, 14.364], [7.016, 5.395, 13.962], [5.516, 6.126, 15.125], [1.725, 1.054, 15.624], [7.542, 7.435, 14.237], [6.881, 7.931, 16.872], [5.526, 9.88, 21.926], [0.322, 1.761, 16.872], [9.702, 8.591, 14.432], [0.476, 9.675, 16.06], [4.812, 0.41, 17.885], [8.294, 9.65, 15.069], [1.635, 8.09, 18.078], [3.664, 8.573, 21.884], [1.991, 2.13, 21.93], [2.998, 0.254, 14.623], [9.544, 3.167, 15.59], [2.611, 8.2, 16.519], [8.546, 7.101, 19.496], [5.66, 2.21, 18.078], [4.487, 4.201, 16.058], [8.838, 7.18, 21.788], [0.604, 4.396, 15.789], [5.727, 1.158, 12.544], [3.594, 8.098, 14.986], [3.691, 8.392, 20.09], [8.644, 0.677, 18.761], [0.141, 3.512, 20.062], [0.094, 7.113, 23.634], [5.298, 2.145, 21.89], [10.477, 9.724, 18.295], [9.85, 5.964, 19.052], [2.015, 7.579, 12.134], [3.677, 1.848, 23.805], [3.354, 0.829, 9.996], [8.884, 9.741, 22.062], [1.972, 4.605, 22.018], [6.058, 8.534, 15.406], [7.322, 8.423, 20.04], [8.51, 4.879, 12.574], [5.754, 0.186, 16.231], [7.103, 5.737, 19.018]]}, "structure_after_r2SCAN": {"cell_angstrom": [10.5, 10.5, 33.0], "elements": "Si O O Si O O O O O O O O O O Si O O O O Si O Si O Si O O O Si O O Si O Si Si O O O O O Si O O Si Si Si Si Si O O O O O O Si Si O O O Si Si Si Si O O O O O O Si Si O O O O O Hf O O Hf Hf O O O Hf Hf O Hf O Hf O O Hf O O O O O O O O O O Hf Hf O Hf O Hf Hf Hf O O Hf O O O O O O O O Hf O O O O O O Hf O O Hf O Hf Hf O Hf O Hf Hf Hf O O O O O U O O O O U O U O O O O U O U O O U O O U U U O U O O O O O O O O O U O O O O O O U O O O O", "tags": "011000001100101101111111010100100110011011101011111001101100001100000110122221121212221222111222221221211121111121112211121121211222111122212122111111111111111111111111111111111111111111111111", "positions_angstrom": [[5.218, 5.362, 8.18], [0.539, 5.328, 12.037], [8.355, 3.699, 9.673], [4.324, 3.213, 6.291], [1.137, 1.319, 6.107], [6.629, 0.207, 6.309], [0.399, 10.289, 8.261], [4.559, 6.758, 7.621], [0.457, 4.405, 9.643], [3.243, 1.952, 12.514], [2.836, 3.386, 5.649], [2.194, 7.564, 6.837], [0.823, 8.544, 10.285], [7.838, 1.337, 8.426], [0.942, 2.905, 9.329], [9.137, 6.091, 10.335], [4.456, 1.588, 6.42], [8.938, 9.35, 9.752], [5.71, 5.708, 12.337], [1.071, 8.941, 11.885], [5.306, 5.487, 9.767], [4.246, 10.01, 9.596], [5.022, 3.43, 13.87], [4.776, 2.443, 12.594], [0.028, 6.51, 5.688], [9.982, 9.746, 12.127], [10.154, 7.907, 7.842], [9.532, 5.894, 11.906], [5.563, 3.87, 5.415], [4.366, 4.037, 7.713], [1.27, 5.528, 15.171], [4.326, 9.26, 6.468], [7.028, 4.199, 6.117], [9.444, 4.88, 9.295], [9.51, 7.292, 12.715], [3.38, 8.829, 8.833], [7.637, 2.713, 6.325], [5.016, 9.513, 10.96], [1.717, 6.828, 21.631], [1.472, 2.885, 6.385], [3.218, 5.312, 11.433], [7.423, 9.666, 11.965], [5.871, 10.022, 12.262], [0.607, 7.782, 6.518], [2.011, 5.955, 12.308], [0.201, 0.11, 6.64], [8.728, 10.142, 11.148], [5.079, 3.386, 11.294], [1.966, 10.286, 11.887], [8.214, 2.81, 17.514], [8.729, 3.835, 21.97], [1.792, 2.91, 7.977], [9.182, 0.542, 6.328], [4.786, 4.978, 11.195], [8.67, 2.106, 9.533], [9.522, 5.233, 7.738], [6.05, 3.659, 16.226], [1.47, 2.274, 10.706], [10.381, 8.952, 9.074], [7.81, 1.194, 6.825], [5.103, 0.162, 6.861], [3.623, 8.076, 7.407], [10.139, 2.079, 8.905], [8.604, 1.252, 10.911], [5.194, 0.178, 8.469], [0.514, 9.245, 5.804], [6.644, 5.122, 7.412], [0.252, 3.848, 5.912], [9.777, 5.136, 6.151], [2.483, 1.18, 11.309], [0.428, 6.905, 15.272], [8.309, 4.967, 5.429], [1.654, 9.333, 21.76], [5.241, 7.983, 25.604], [5.242, 5.264, 25.42], [1.744, 6.518, 27.002], [1.743, 5.264, 25.42], [3.511, 0.378, 19.682], [8.684, 5.387, 23.28], [5.239, 1.263, 26.993], [4.229, 8.071, 17.3], [3.489, -0.03, 27.358], [3.506, 9.368, 23.633], [6.99, 9.1, 25.89], [-0.009, 3.855, 25.908], [1.738, 2.738, 25.611], [5.244, 5.496, 23.31], [6.987, 2.41, 27.428], [8.738, 1.263, 26.996], [8.74, 2.741, 25.615], [0.471, 0.098, 19.126], [3.47, 2.791, 22.239], [8.207, 4.915, 15.339], [6.99, 7.664, 27.424], [1.734, 0.014, 25.407], [8.745, 5.269, 25.426], [8.737, 0.016, 25.407], [1.743, 7.985, 25.604], [3.461, 6.673, 23.435], [-0.012, 2.409, 27.429], [5.239, 0.012, 25.406], [2.248, 5.443, 13.855], [3.49, 3.853, 25.9], [1.744, 0.222, 23.291], [0.028, 4.134, 23.766], [6.291, 3.315, 18.28], [3.492, 7.666, 27.423], [1.7, 5.511, 23.278], [6.822, 2.894, 21.961], [0.112, 2.837, 22.133], [10.002, 7.96, 19.92], [2.81, 10.259, 17.141], [5.241, 6.516, 27.003], [6.907, 4.108, 23.729], [0.924, 8.891, 13.718], [-0.022, 1.391, 23.58], [6.987, -0.032, 27.363], [3.494, 5.221, 27.375], [6.966, 9.378, 23.758], [4.298, 4.025, 17.898], [2.856, 2.802, 15.781], [3.492, 9.101, 25.886], [9.25, 1.273, 21.367], [5.278, 6.837, 21.727], [6.992, 5.221, 27.38], [3.504, 4.142, 23.783], [8.742, 7.987, 25.612], [7.291, 2.598, 19.964], [8.817, 0.175, 23.263], [5.241, 2.737, 25.609], [-0.001, 5.222, 27.383], [1.737, 1.263, 26.995], [7.793, 2.476, 14.414], [5.276, 0.244, 23.269], [6.977, 8.06, 22.104], [5.172, 4.122, 21.794], [-0.008, 9.103, 25.888], [-0.014, -0.032, 27.364], [8.744, 6.52, 27.008], [0.003, 8.068, 21.973], [6.99, 3.855, 25.905], [0.026, 9.338, 23.715], [3.488, 2.41, 27.424], [-0.004, 7.666, 27.422], [7.002, 6.64, 23.582], [5.554, 9.275, 13.695], [9.255, 1.796, 19.313], [9.114, 7.856, 17.492], [2.44, 5.695, 16.315], [7.138, 1.359, 23.246], [-0.124, 1.548, 14.593], [6.855, 5.148, 13.93], [5.257, 5.921, 15.12], [1.505, 1.055, 15.889], [7.305, 7.123, 14.193], [6.731, 7.392, 16.834], [5.348, 9.388, 21.758], [0.188, 1.929, 17.1], [9.663, 8.625, 14.346], [0.317, 9.588, 16.136], [4.579, -0.335, 18.434], [8.163, 9.384, 15.121], [1.479, 7.904, 17.937], [3.503, 8.05, 21.751], [1.811, 1.618, 21.805], [2.503, 0.28, 14.636], [9.18, 2.978, 15.557], [2.433, 8.09, 16.351], [8.106, 6.527, 19.278], [5.367, 1.504, 18.316], [4.167, 4.242, 15.964], [8.482, 6.564, 21.534], [0.354, 4.219, 15.384], [5.706, 1.12, 12.496], [3.531, 8.093, 14.865], [3.7, 8.298, 19.901], [8.437, 0.198, 18.664], [-0.045, 3.064, 19.929], [-0.111, 6.611, 23.372], [5.126, 1.638, 21.763], [10.132, 9.172, 18.283], [9.283, 5.286, 18.759], [1.989, 7.547, 12.122], [3.502, 1.383, 23.675], [3.382, 0.792, 10.036], [8.722, 9.179, 21.908], [1.789, 4.101, 21.865], [5.922, 8.265, 15.472], [7.026, 7.977, 19.847], [8.468, 4.874, 12.615], [5.767, -0.56, 16.77], [6.596, 5.135, 19.04]]}, "run_times": ["melt and quench of 2 cells with the learned potential PET-MAD, 64 runs (192 atoms): 3,184 to 7,906 s each on 4 vCPUs (AMD EPYC, Intel Xeon).", "r²SCAN relaxation, 128 runs (192 atoms): 1,016 to 10,690 s each on 16 vCPUs (AMD EPYC, Intel Xeon).", "HSE06 single point, 4 runs (192 atoms): 844 to 1,442 s each on 16 vCPUs (AMD EPYC)."]}